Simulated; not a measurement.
{"material": "amorphous Zr₀.₇La₀.₃O₁.₈₅ on In₂AsP", "family": "amorphous insulators on silicon, germanium and other cubic channels", "design": {"channel": "In2AsP", "host": "Zr", "guest": "La", "share": 0.3, "nitrogen": 0}, "what": "one cell of amorphous Zr₀.₇La₀.₃O₁.₈₅", "formula": "La10Zr24O63", "method": "Quenched from the melt with the learned potential PET-MAD, which also gave the vibrations, and relaxed with its cell in r²SCAN (our DFT code). The gap with vibrations is from one snapshot, so its difference from the gap at rest is noisy. A gap is at Γ. It passes over one filled level for every 20 anions, and up to as many empty ones that are spread over fewer than ten atoms. The optical permittivity is from r²SCAN in VASP.", "check_against_measurements": {"summary": "This method failed its check, against internal photoemission from one group on 12 channels and photoemission from seven groups on silicon. Between channels, a change in the insulator's conduction edge over the channel's valence edge was 0.68 eV off (root mean square), where 0.5 was allowed and predicting no change gives 0.70. A change of insulator was 0.69 eV off for electrons, against 0.64, and 0.87 for holes, against 0.92. Without silica, both were about twice as far off as predicting no change. Against internal photoemission, the conduction edges of insulators other than silica lay 0.5 eV too low on silicon, on average, and 0.5 eV too high on germanium. Barriers for holes were 0.7 eV too high on average, and Al₂O₃'s and HfO₂'s on silicon 0.9 to 2.3 eV too high. Nine of the alloy channels weren't compared, SiGe among them. The channel's gap, which the barrier for electrons subtracts, is unchecked, as are the density, the permittivity and the bonds.", "properties": {}}, "caveats": ["By our own rule, a cell is partly crystallised if its cations' strongest Bragg peak is over half a perfect crystal's. Glassy ones have 0.15 to 0.4 of it, and some lie between.", "The hybrid's gaps of these glasses can miss those of real films by about 2 eV either way. Silica's is 9.9 eV against a measured 8.9 (Afanas'ev and Stesmans, 2000)."], "quench_ps": 14.1, "partly_crystallised": false, "density_g_cm3": 5.371, "optical_permittivity_zz": 4.262, "gap_ev": {"r2scan": 4.23, "hse06": 5.256, "dielectric_dependent_pbe0": 5.874, "dielectric_dependent_pbe0_with_vibrations": 5.694}, "cations": {"La": {"anions_around": 7.1, "median_bond_angstrom": 2.479}, "Zr": {"anions_around": 6.167, "median_bond_angstrom": 2.112}}, "largest_force_left_ev_angstrom": 0.032, "structure_from_learned_potential": {"lattice_angstrom": [[11.238, 0.0, 0.0], [0.0, 11.238, 0.0], [0.0, 0.0, 11.238]], "sites_fractional": [["O", 0.5106, 0.8417, 0.3127], ["La", 0.1816, 0.8336, 0.7617], ["O", 0.452, 0.6033, 0.8767], ["O", 0.7159, 0.4892, 0.8847], ["Zr", 0.9477, 0.0803, 0.6969], ["O", 0.8163, 0.2696, 0.0632], ["O", 0.5249, 0.0926, 0.8128], ["Zr", 0.6769, 0.1399, 0.3495], ["O", 0.8496, 0.1649, 0.5651], ["O", 0.7666, 0.8455, 0.0995], ["O", 0.3956, 0.1326, 0.0085], ["O", 0.3051, 0.3541, 0.3041], ["O", 0.972, 0.7184, 0.1752], ["O", 0.8572, 0.4973, 0.1713], ["La", 0.3223, 0.7904, 0.1999], ["Zr", 0.4124, 0.2382, 0.8325], ["O", 0.3173, 0.9289, 0.8749], ["O", 0.2571, 0.282, 0.5139], ["Zr", 0.2451, 0.1375, 0.6231], ["O", 0.1293, 0.1697, 0.1893], ["O", 0.6094, 0.5433, 0.0991], ["O", 0.5797, 0.0319, 0.4797], ["Zr", 0.1416, 0.4265, 0.5239], ["Zr", 0.2079, 0.1975, 0.3453], ["Zr", 0.3764, 0.4812, 0.2192], ["O", 0.613, 0.854, 0.8517], ["O", 0.2484, 0.5958, 0.1321], ["O", 0.4756, 0.8622, 0.0808], ["O", 0.8363, 0.7084, 0.6857], ["O", 0.6325, 0.0424, 0.0297], ["O", 0.4628, 0.403, 0.765], ["O", 0.167, 0.8297, 0.0418], ["Zr", 0.6939, 0.4526, 0.2461], ["La", 0.7887, 0.6433, 0.0498], ["O", 0.4169, 0.2022, 0.6506], ["O", 0.0552, 0.3184, 0.3923], ["Zr", 0.1154, 0.3071, 0.8395], ["O", 0.9611, 0.4483, 0.5606], ["O", 0.1284, 0.0888, 0.4766], ["Zr", 0.3095, 0.5291, 0.7741], ["Zr", 0.6172, 0.9181, 0.1828], ["O", 0.0731, 0.2118, 0.6833], ["O", 0.0006, 0.9355, 0.6064], ["O", 0.4482, 0.7775, 0.5254], ["O", 0.3819, 0.6368, 0.3367], ["Zr", 0.8884, 0.3055, 0.463], ["Zr", 0.4242, 0.9471, 0.4514], ["O", 0.0702, 0.9416, 0.2792], ["O", 0.6511, 0.2593, 0.4825], ["O", 0.9488, 0.3944, 0.8534], ["Zr", 0.7925, 0.3188, 0.9029], ["La", 0.5578, 0.7106, 0.7014], ["Zr", 0.5406, 0.2007, 0.0916], ["O", 0.264, 0.8385, 0.3927], ["O", 0.8118, 0.1647, 0.8122], ["Zr", 0.4853, 0.9564, 0.9225], ["O", 0.1721, 0.6305, 0.865], ["La", 0.9695, 0.5717, 0.7503], ["Zr", 0.1045, 0.9085, 0.4525], ["O", 0.448, 0.3756, 0.0859], ["La", 0.6466, 0.1237, 0.6517], ["O", 0.7118, 0.6475, 0.2965], ["Zr", 0.9529, 0.1908, 0.1492], ["La", 0.4718, 0.38, 0.5196], ["O", 0.5479, 0.0777, 0.2358], ["Zr", 0.5437, 0.4709, 0.9479], ["La", 0.1757, 0.0488, 0.9999], ["O", 0.8542, 0.2006, 0.3082], ["La", 0.8004, 0.9627, 0.9199], ["Zr", 0.8297, 0.8354, 0.5729], ["Zr", 0.2874, 0.6805, 0.5083], ["O", 0.3104, 0.5069, 0.5777], ["O", 0.0173, 0.9912, 0.8444], ["O", 0.953, 0.6769, 0.9322], ["O", 0.6355, 0.2799, 0.2291], ["Zr", 0.5683, 0.6709, 0.4037], ["O", 0.1432, 0.4488, 0.7122], ["O", 0.5594, 0.5655, 0.5523], ["Zr", 0.1055, 0.672, 0.0324], ["O", 0.5313, 0.479, 0.3292], ["O", 0.757, 0.9725, 0.3001], ["O", 0.5959, 0.2852, 0.932], ["O", 0.1375, 0.7568, 0.5714], ["La", 0.9379, 0.593, 0.3491], ["O", 0.9313, 0.8104, 0.4118], ["O", 0.2739, 0.3758, 0.89], ["O", 0.2446, 0.16, 0.8109], ["O", 0.6757, 0.7786, 0.5156], ["O", 0.7857, 0.9654, 0.6929], ["O", 0.0511, 0.218, 0.9807], ["O", 0.2979, 0.9686, 0.5973], ["Zr", 0.9108, 0.8854, 0.2325], ["O", 0.3382, 0.077, 0.3595], ["O", 0.7948, 0.4402, 0.3941], ["O", 0.3316, 0.6964, 0.6966], ["O", 0.9274, 0.0256, 0.1011], ["O", 0.1432, 0.5706, 0.4217]]}, "structure_after_r2scan": {"lattice_angstrom": [[10.704, 0.226, 0.11], [0.226, 11.545, -0.004], [0.11, -0.004, 11.48]], "sites_fractional": [["O", 0.5278, 0.8351, 0.31], ["La", 0.1637, 0.8259, 0.7324], ["O", 0.4462, 0.5983, 0.8768], ["O", 0.7129, 0.4745, 0.8866], ["Zr", 0.9516, 0.0815, 0.6929], ["O", 0.8004, 0.2823, 0.0823], ["O", 0.5271, 0.0838, 0.8112], ["Zr", 0.668, 0.1368, 0.3447], ["O", 0.8513, 0.1633, 0.568], ["O", 0.7708, 0.8466, 0.0932], ["O", 0.3808, 0.1205, 0.0059], ["O", 0.3222, 0.37, 0.3157], ["O", 0.9768, 0.7117, 0.1799], ["O", 0.8633, 0.4916, 0.1754], ["La", 0.3163, 0.7932, 0.1993], ["Zr", 0.4148, 0.2359, 0.8311], ["O", 0.3121, 0.9149, 0.8616], ["O", 0.2448, 0.2998, 0.526], ["Zr", 0.2628, 0.1419, 0.61], ["O", 0.1255, 0.1846, 0.2099], ["O", 0.5963, 0.5169, 0.1088], ["O", 0.6084, 0.0226, 0.4744], ["Zr", 0.1175, 0.432, 0.5484], ["Zr", 0.2112, 0.2255, 0.3576], ["Zr", 0.3961, 0.485, 0.2128], ["O", 0.613, 0.8447, 0.8501], ["O", 0.2564, 0.595, 0.1314], ["O", 0.4687, 0.8676, 0.0787], ["O", 0.953, 0.7302, 0.6775], ["O", 0.6284, 0.0427, 0.0303], ["O", 0.4648, 0.4012, 0.7789], ["O", 0.1601, 0.8214, 0.0423], ["Zr", 0.7095, 0.4133, 0.237], ["La", 0.7698, 0.6425, 0.0747], ["O", 0.4324, 0.216, 0.6519], ["O", 0.0459, 0.334, 0.4069], ["Zr", 0.1113, 0.2962, 0.84], ["O", 0.9243, 0.436, 0.5847], ["O", 0.1317, 0.102, 0.4653], ["Zr", 0.2981, 0.5237, 0.7789], ["Zr", 0.6141, 0.9217, 0.1782], ["O", 0.0735, 0.2093, 0.6828], ["O", 0.0195, 0.9461, 0.5967], ["O", 0.4584, 0.7878, 0.5179], ["O", 0.3799, 0.6445, 0.3373], ["Zr", 0.8671, 0.3102, 0.4709], ["Zr", 0.4344, 0.9557, 0.4464], ["O", 0.0811, 0.937, 0.2575], ["O", 0.6562, 0.2597, 0.4782], ["O", 0.9396, 0.3772, 0.8652], ["Zr", 0.7854, 0.3013, 0.9148], ["La", 0.5404, 0.7133, 0.6995], ["Zr", 0.5203, 0.1914, 0.0923], ["O", 0.2891, 0.9195, 0.3502], ["O", 0.8119, 0.154, 0.8173], ["Zr", 0.4783, 0.953, 0.9177], ["O", 0.1688, 0.6336, 0.8648], ["La", 0.9226, 0.5542, 0.7726], ["Zr", 0.1152, 0.9299, 0.4319], ["O", 0.4284, 0.3661, 0.0797], ["La", 0.645, 0.1193, 0.6449], ["O", 0.7284, 0.6752, 0.2888], ["Zr", 0.9534, 0.1846, 0.1485], ["La", 0.4629, 0.3748, 0.4996], ["O", 0.5253, 0.0701, 0.24], ["Zr", 0.5321, 0.4611, 0.9455], ["La", 0.1665, 0.0273, 0.9859], ["O", 0.8402, 0.2226, 0.305], ["La", 0.802, 0.9552, 0.914], ["Zr", 0.857, 0.8316, 0.5751], ["Zr", 0.3056, 0.6547, 0.5078], ["O", 0.2967, 0.4965, 0.5965], ["O", 0.0204, 0.9811, 0.8358], ["O", 0.9346, 0.6584, 0.9476], ["O", 0.6012, 0.2692, 0.2346], ["Zr", 0.5809, 0.6741, 0.402], ["O", 0.1182, 0.4508, 0.7309], ["O", 0.5145, 0.5739, 0.541], ["Zr", 0.1065, 0.6658, 0.0305], ["O", 0.5497, 0.4886, 0.325], ["O", 0.7629, 0.9888, 0.2778], ["O", 0.5872, 0.274, 0.9361], ["O", 0.1825, 0.7875, 0.5209], ["La", 0.9301, 0.595, 0.3468], ["O", 0.9348, 0.8325, 0.4058], ["O", 0.2664, 0.3701, 0.8888], ["O", 0.2511, 0.1569, 0.8025], ["O", 0.712, 0.7297, 0.5404], ["O", 0.7918, 0.9567, 0.6884], ["O", 0.0457, 0.2084, 0.9843], ["O", 0.3186, 0.9763, 0.5956], ["Zr", 0.9169, 0.8813, 0.2227], ["O", 0.3682, 0.1363, 0.4309], ["O", 0.7836, 0.4495, 0.3919], ["O", 0.3265, 0.6875, 0.6898], ["O", 0.9358, 0.0242, 0.0925], ["O", 0.1306, 0.5729, 0.4506]]}, "run_times": ["r²SCAN and HSE06 on the channel's crystal in our DFT code (8 atoms): 118 s on 16 vCPUs (AMD EPYC).", "melt, quench and vibrations of the glass with PET-MAD, 6 runs (97 atoms): 1,274 to 2,112 s each on 4 vCPUs (AMD EPYC, Intel Xeon).", "r²SCAN relaxation of the glass in our DFT code, 6 runs (97 atoms): 145 to 419 s each on 16 vCPUs (AMD EPYC).", "levels of the glass in our DFT code, once with HSE06 and twice with dielectric-dependent PBE0, 6 runs (97 atoms): 240 to 477 s each on 16 vCPUs (AMD EPYC, Intel Xeon).", "melt and quench of the insulator on the channel with PET-MAD, 10 runs (234 atoms): 1,081 to 1,976 s each on 16 vCPUs (AMD EPYC).", "r²SCAN relaxation of the stack in our DFT code, 10 runs (234 atoms): 307 to 572 s each on 16 vCPUs (AMD EPYC, Intel Xeon)."]}